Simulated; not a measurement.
{"formula": "Hf3Ta3N", "space_group": "Fd-3m", "property": "electric field gradients and quadrupole couplings", "method": {"name": "r²SCAN", "program": "dft", "known_error": "In our tests on 74 crystals, 83 quadrupole couplings of various elements lay typically 10% from the measured ones, and within 25% four times in five, though small ones can be far off."}, "notes": ["The gradients are for atoms at rest. Vzz is the tensor's principal value of largest size. A coupling is the size of eQVzz/h, for the isotope's tabulated quadrupole moment Q (Stone, IAEA, INDC(NDS)-0833, 2021). A site's number counts its element's sites in the structure's order.", "Spin–orbit coupling is left out, which can move the gradients at and beside Hf and Ta. In our tests it moved some heavy elements' by next to nothing, and Bi's in Bi₂Se₃ by over half."], "caution": "Some of these results are doubtful; see the notes after them.", "structure": {"origin_choice": 2, "cell": {"a": 12.516}, "sites": [["Hf", "48f", 0.4407, 0.125, 0.125], ["Ta", "16c", 0, 0, 0], ["Ta", "32e", 0.2092, 0.2092, 0.2092], ["N", "16d", 0.5, 0.5, 0.5]], "relaxed_in": "r²SCAN", "starting_structure": "a guess, made by putting other elements into a known structure and scaling its cell"}, "values": {"sites": {"Hf": {"Vzz_1e21_V_per_m2": -7.94, "asymmetry": 0.77, "isotope": "177Hf", "quadrupole_coupling_size_MHz": 647, "highest_NQR_line_MHz": 130}, "Ta1": {"Vzz_1e21_V_per_m2": 23.6, "asymmetry": 0.0, "isotope": "181Ta", "quadrupole_coupling_size_MHz": 1806, "highest_NQR_line_MHz": 387}, "Ta2": {"Vzz_1e21_V_per_m2": -2.88, "asymmetry": 0.0, "isotope": "181Ta", "quadrupole_coupling_size_MHz": 220, "highest_NQR_line_MHz": 47.2}, "N": {"Vzz_1e21_V_per_m2": 0.55, "asymmetry": 0.0, "Vzz_axis": "along ⟨111⟩", "isotope": "14N", "quadrupole_coupling_size_MHz": 0.269, "highest_NQR_line_MHz": 0.202}}}, "ground_state": {"method": "r²SCAN", "program": "dft", "energy_above_hull_meV_per_atom": 103, "magnetic_order": "none"}, "notes_on_the_results": {"notes": ["Among the atoms of N, Vzz lies along 4 different directions.", "By Löwdin's projections, N's p orbital along the axis of Vzz holds 1.38 electrons, and the two across it 1.41 each on average. These counts move charge from anions to cations, so they compare only between sites with like neighbours, and to about 0.03 electron. In our tests an imbalance of under 0.2 electron followed the gradient poorly.", "At Hf, Ta1 and Ta2, a coarser mesh of k-points may change the gradient by up to a quarter, or by 0.04 × 10²¹ V/m² where it is small."]}, "run_times": {"this_property": ["r²SCAN single point with electric field gradients (28 atoms, 6×6×6 k-mesh): 19 s on 16 vCPUs (Intel Xeon).", "r²SCAN single point with electric field gradients (28 atoms, 5×5×5 k-mesh): 43 s on 4 vCPUs (Intel Xeon).", "r²SCAN single point (28 atoms, 6×6×6 k-mesh): 20 s on 16 vCPUs (AMD EPYC).", "Together these used 13 vCPU-minutes."]}}